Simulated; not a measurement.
{"material": "amorphous SiO₂/largely crystalline HfO₂ with an oxide layer of 50% Lu and 50% Mg", "family": "dipole layers between amorphous silica and largely crystalline hafnia", "design": {"dopant": "Mg", "codopant": "Lu", "share": 50}, "added_cations_1e14_per_cm2": {"Lu": 3.63, "Mg": 3.63}, "method": "Learned potentials made this structure. NEP89 quenched the two films, and PET-MAD relaxed them, and then, with every mass set to 25 u, melted the middle of the stack at 5000 K, held it at 3200 K for 4.5 ps, cooled it to 1400 K in 9 ps and then to 100 K, and relaxed it. r²SCAN at 500 eV (PAW, Γ point, dipole correction) then relaxed it for up to 12 steps, towards 0.12 eV/Å. Atoms tagged 0 stayed where the potentials put them, and those tagged 2 moved as one body. The undoped stacks' and crystalline oxides' values were calculated beforehand in the DFT code, with the same PAW files. A threshold shift is the vacuum step of a blank, which is the same stack with a layer of HfO₂, less this stack's.", "check_against_measurements": "This method missed its check: for six elements, differences between mean shifts were 0.32 V off, where 0.25 was allowed and predicting no change gives 0.44. That supports a large change's direction, and not its size. The other quantities are unchecked. No measured shift was compared for Lu.", "limits": "There is no silicon channel, gate metal or fixed charge, and the layer was put at the interface by hand. The potentials have no explicit long-range electrostatics. PET-MAD's energies favour large dipoles more than r²SCAN's do, so it probably exaggerates differences between layers. The slab's free faces can set its gap. The melt's height is fixed by an assumed volume for each oxide, which the added thickness mostly repeats.", "note": "This is one small glass. Its step scatters from glass to glass by 0.6 to 1.2 V, depending on the layer, so only the mean of many is a prediction. A state's shares are as the DFT code divides it among the atoms, and another division would give other shares.", "zero_of_the_shifts": "The blank only adds HfO₂ to HfO₂, which should shift nothing, yet its vacuum step lies 0.26 ± 0.05 V from that of the stack with no layer, for an unknown cause. So the zero of these shifts is unsure by about that much, and those from the blank were mostly more negative than the measured ones.", "threshold_shift_of_all_cells_V": {"mean": -0.289, "standard_error": 0.077, "cells": 128, "mean_from_the_stack_with_no_layer": -0.025}, "r2SCAN": {"vacuum_step_hafnia_less_silica_eV": -2.188, "slab_gap_eV": 3.435, "highest_filled_state_shares": {"O": 0.93, "Si": 0.03, "Hf": 0.0, "Mg": 0.0, "Lu": 0.04}, "lowest_empty_state_shares": {"O": 0.4, "Si": 0.0, "Hf": 0.59, "Mg": 0.0, "Lu": 0.01}, "threshold_shift_V": 0.76, "largest_force_left_eV_per_angstrom": 0.077, "dopants": {"Lu": {"effective_coordination_number": 4.79, "oxygen_bond_angstrom": 2.184, "share_of_its_oxygens_on_Si": 0.55, "share_of_its_oxygens_on_Hf": 0.5}, "Mg": {"effective_coordination_number": 4.34, "oxygen_bond_angstrom": 2.006, "share_of_its_oxygens_on_Si": 0.75, "share_of_its_oxygens_on_Hf": 0.38}}, "Si_O_Si_bridges": 38, "oxygens_on_one_Si": 20, "O_O_bonds": 0}, "structure_from_the_learned_potentials": {"cell_angstrom": [10.5, 10.5, 29.0], "elements": "O Si Si Si O O O Si O O O Si Si O Si O Si Si Si O Si O O Si O O O Si Si O O O O O Si O O Si O O Si O O O O Si O O Si O O O O Si O Si O O O Si Si O O Si O O O O O O O O O O O O O O O Hf O O O Hf O O O Hf O O Hf O Hf O O O O Hf O O O Hf O O Hf O O Hf Hf Hf O O O Hf O Hf O O O O O Hf Hf Hf Hf O O O Hf Hf O O Hf O O O Hf Hf Hf O Hf O O O O O Mg O Mg O O Lu O Lu Lu O O Lu Mg O O Mg", "tags": "001111000001101110010001101001100011101001111100110101001111100011011110122121111112121212212111211222211221211221212212121221111222122211212221111111111111111111", "positions_angstrom": [[3.377, 3.662, 6.16], [4.443, 4.417, 7.144], [7.268, 6.724, 9.281], [0.152, 0.601, 11.845], [0.57, 7.01, 13.314], [8.41, 4.134, 11.985], [4.053, 10.207, 8.609], [3.452, 9.07, 7.606], [10.32, 10.194, 5.974], [0.429, 7.787, 7.257], [9.6, 4.135, 7.472], [0.892, 0.266, 14.644], [3.826, 0.193, 10.171], [0.727, 4.237, 5.517], [6.315, 2.581, 16.324], [3.401, 1.74, 9.96], [0.269, 7.628, 14.807], [1.226, 7.245, 8.606], [0.24, 4.218, 8.59], [3.959, 2.802, 13.734], [5.361, 7.169, 7.089], [0.87, 9.965, 8.429], [9.397, 2.346, 5.483], [8.652, 9.266, 10.596], [9.789, 1.965, 12.154], [4.699, 8.564, 6.702], [5.197, 0.259, 11.076], [9.644, 3.925, 5.885], [10.428, 0.563, 9.104], [0.35, 4.512, 12.389], [7.329, 9.466, 11.477], [4.219, 6.012, 7.022], [7.773, 5.666, 8.116], [6.551, 6.678, 6.097], [9.87, 3.514, 11.582], [8.975, 10.406, 9.499], [10.169, 3.628, 9.988], [0.819, 9.331, 6.929], [0.729, 1.038, 10.4], [2.749, 7.837, 8.444], [1.814, 3.294, 6.363], [8.405, 7.819, 9.824], [7.028, 1.284, 12.832], [3.143, 5.252, 13.779], [4.143, 6.685, 11.195], [3.919, 4.173, 12.84], [6.019, 4.172, 6.752], [0.948, 5.666, 8.702], [6.288, 10.486, 12.194], [2.869, 9.705, 10.973], [9.992, 1.498, 7.851], [9.742, 4.669, 14.751], [1.41, 1.772, 5.953], [4.218, 3.143, 10.072], [2.364, 9.515, 6.478], [7.235, 5.285, 6.607], [6.108, 7.217, 12.893], [3.392, 3.902, 11.333], [0.873, 7.669, 10.128], [5.124, 8.201, 13.799], [5.544, 6.196, 11.724], [4.112, 3.984, 8.669], [5.928, 7.349, 8.616], [10.37, 1.303, 6.269], [6.778, 6.014, 10.671], [1.208, 0.396, 13.052], [1.483, 3.366, 7.961], [5.487, 4.732, 12.591], [2.125, 0.767, 15.572], [7.082, 4.52, 17.76], [5.743, 2.969, 10.428], [8.346, 4.826, 5.49], [1.4, 6.672, 19.673], [3.352, 5.36, 21.699], [10.351, 0.109, 21.696], [8.653, 9.3, 19.425], [6.851, 7.887, 21.509], [5.106, 3.716, 16.338], [3.241, 1.909, 17.708], [1.743, 0.163, 18.186], [5.405, 6.73, 19.585], [1.556, 1.588, 19.758], [10.103, 1.275, 14.893], [10.352, 3.886, 23.085], [5.232, 1.298, 15.963], [8.6, 2.592, 23.456], [8.675, 1.54, 19.757], [1.602, 1.222, 21.979], [3.466, 9.779, 17.751], [5.101, 7.844, 23.465], [3.352, 3.884, 23.082], [3.538, 8.031, 13.666], [5.104, 1.221, 21.979], [9.832, 9.669, 11.736], [1.56, 9.444, 19.672], [3.441, 5.976, 17.19], [3.35, 2.633, 21.496], [8.662, 0.281, 18.008], [9.122, 7.4, 14.916], [1.606, 5.032, 23.516], [3.352, 0.106, 21.693], [8.602, 6.478, 21.996], [1.601, 2.592, 23.45], [4.884, 4.114, 19.225], [3.311, 2.902, 19.46], [8.602, 10.288, 23.513], [10.353, 5.362, 21.704], [6.946, 8.09, 19.437], [10.351, 9.141, 23.092], [3.378, 2.424, 15.583], [10.215, 7.009, 17.813], [5.102, 2.591, 23.451], [10.344, 2.637, 21.498], [10.121, 3.123, 15.884], [5.102, 5.031, 23.515], [0.007, 8.301, 19.417], [10.343, 7.888, 21.51], [8.599, 7.845, 23.471], [10.094, 1.872, 17.637], [6.85, 2.635, 21.496], [1.323, 6.698, 15.714], [8.601, 1.225, 21.982], [8.709, 5.627, 18.246], [5.104, 6.473, 21.993], [6.853, 3.884, 23.084], [4.961, 1.42, 19.741], [1.59, 3.482, 15.558], [10.455, 9.809, 17.75], [1.458, 5.832, 17.889], [3.352, 9.14, 23.088], [6.854, 5.36, 21.701], [1.603, 10.287, 23.51], [10.374, 2.954, 19.35], [5.101, 10.287, 23.511], [1.599, 7.845, 23.463], [8.604, 5.033, 23.517], [5.292, 5.563, 17.936], [4.991, 0.455, 17.914], [6.852, 9.139, 23.091], [8.542, 6.787, 19.883], [1.602, 6.474, 21.993], [6.853, 0.107, 21.696], [3.35, 7.885, 21.508], [8.819, 4.18, 19.673], [6.829, 1.814, 17.733], [0.577, 9.21, 14.973], [3.341, 6.735, 15.222], [5.453, 7.733, 15.345], [8.089, 1.035, 14.51], [7.184, 7.03, 17.628], [5.739, 9.69, 13.54], [2.39, 7.819, 11.594], [10.274, 4.441, 17.544], [7.432, 8.285, 15.92], [6.945, 3.07, 19.444], [7.683, 2.718, 15.471], [6.434, 9.611, 18.202], [9.198, 5.803, 13.117], [6.748, 3.112, 11.969], [1.732, 4.092, 19.053], [8.05, 10.262, 16.102], [1.254, 4.996, 14.104]]}, "structure_after_r2SCAN": {"cell_angstrom": [10.5, 10.5, 29.0], "elements": "O Si Si Si O O O Si O O O Si Si O Si O Si Si Si O Si O O Si O O O Si Si O O O O O Si O O Si O O Si O O O O Si O O Si O O O O Si O Si O O O Si Si O O Si O O O O O O O O O O O O O O O Hf O O O Hf O O O Hf O O Hf O Hf O O O O Hf O O O Hf O O Hf O O Hf Hf Hf O O O Hf O Hf O O O O O Hf Hf Hf Hf O O O Hf Hf O O Hf O O O Hf Hf Hf O Hf O O O O O Mg O Mg O O Lu O Lu Lu O O Lu Mg O O Mg", "tags": "001111000001101110010001101001100011101001111100110101001111100011011110122121111112121212212111211222211221211221212212121221111222122211212221111111111111111111", "positions_angstrom": [[3.377, 3.662, 6.16], [4.443, 4.417, 7.144], [7.277, 6.737, 9.265], [0.108, 0.734, 11.823], [0.465, 7.286, 13.065], [8.286, 4.207, 11.914], [4.053, 10.207, 8.609], [3.452, 9.07, 7.606], [10.32, 10.194, 5.974], [0.429, 7.787, 7.257], [9.6, 4.135, 7.472], [0.766, 0.576, 14.593], [3.746, 0.176, 10.163], [0.727, 4.237, 5.517], [6.118, 2.978, 15.932], [3.335, 1.722, 9.968], [0.121, 7.939, 14.539], [1.226, 7.245, 8.606], [0.24, 4.218, 8.59], [3.737, 2.919, 13.503], [5.361, 7.169, 7.089], [0.87, 9.965, 8.429], [9.397, 2.346, 5.483], [8.664, 9.294, 10.601], [9.686, 2.073, 12.108], [4.699, 8.564, 6.702], [5.058, 0.099, 11.173], [9.644, 3.925, 5.885], [10.428, 0.563, 9.104], [0.206, 4.715, 12.206], [7.318, 9.464, 11.466], [4.219, 6.012, 7.022], [7.773, 5.666, 8.116], [6.551, 6.678, 6.097], [9.75, 3.614, 11.513], [8.97, 10.397, 9.482], [10.082, 3.631, 9.937], [0.819, 9.331, 6.929], [0.691, 1.119, 10.381], [2.749, 7.837, 8.444], [1.814, 3.294, 6.363], [8.412, 7.814, 9.874], [6.917, 1.302, 12.758], [2.964, 5.412, 13.554], [4.14, 6.78, 11.101], [3.741, 4.298, 12.648], [6.019, 4.172, 6.752], [0.948, 5.666, 8.702], [6.254, 10.449, 12.192], [2.689, 9.75, 10.902], [9.992, 1.498, 7.851], [9.524, 5.078, 14.497], [1.41, 1.772, 5.953], [4.133, 3.132, 10.041], [2.364, 9.515, 6.478], [7.235, 5.285, 6.607], [6.068, 7.19, 12.88], [3.235, 4.017, 11.15], [0.781, 7.7, 10.088], [5.07, 8.157, 13.771], [5.499, 6.23, 11.655], [4.112, 3.984, 8.669], [5.928, 7.349, 8.616], [10.37, 1.303, 6.269], [6.788, 6.052, 10.674], [1.181, 0.666, 13.022], [1.483, 3.366, 7.961], [5.339, 4.784, 12.489], [1.957, 1.091, 15.567], [6.898, 5.203, 17.403], [5.621, 2.9, 10.49], [8.346, 4.826, 5.49], [1.215, 7.23, 19.408], [3.179, 5.978, 21.392], [10.178, 0.727, 21.389], [8.545, 9.879, 19.243], [6.678, 8.506, 21.202], [4.922, 4.109, 15.912], [3.114, 2.454, 17.481], [1.645, 0.703, 17.966], [5.26, 7.368, 19.199], [1.385, 2.165, 19.467], [10.003, 1.618, 14.782], [10.179, 4.504, 22.778], [5.059, 1.659, 15.716], [8.427, 3.21, 23.149], [8.471, 2.13, 19.499], [1.428, 1.841, 21.672], [3.399, 10.302, 17.646], [4.928, 8.463, 23.157], [3.179, 4.503, 22.774], [3.5, 8.171, 13.531], [4.93, 1.84, 21.672], [9.798, 9.788, 11.764], [1.423, 9.983, 19.441], [3.212, 6.379, 16.942], [3.177, 3.252, 21.188], [8.468, 0.809, 17.809], [8.974, 7.764, 14.57], [1.432, 5.651, 23.208], [3.178, 0.725, 21.386], [8.428, 7.096, 21.689], [1.428, 3.21, 23.142], [4.707, 4.763, 18.806], [3.176, 3.551, 19.166], [8.429, 10.907, 23.206], [10.179, 5.98, 21.396], [6.839, 8.691, 19.149], [10.178, 9.76, 22.784], [3.189, 2.823, 15.377], [10.082, 7.588, 17.49], [4.928, 3.209, 23.144], [10.171, 3.256, 21.19], [9.921, 3.558, 15.641], [4.929, 5.65, 23.207], [-0.134, 8.875, 19.116], [10.17, 8.507, 21.203], [8.426, 8.464, 23.164], [9.801, 2.442, 17.388], [6.677, 3.254, 21.189], [1.131, 6.97, 15.439], [8.428, 1.843, 21.674], [8.562, 6.224, 17.916], [4.931, 7.092, 21.685], [6.68, 4.502, 22.777], [4.831, 2.101, 19.489], [1.383, 3.819, 15.304], [10.318, 10.409, 17.529], [1.272, 6.341, 17.64], [3.179, 9.759, 22.781], [6.68, 5.979, 21.394], [1.43, 10.906, 23.202], [10.168, 3.523, 19.065], [4.927, 10.905, 23.203], [1.426, 8.464, 23.156], [8.43, 5.652, 23.21], [5.166, 6.288, 17.522], [4.857, 1.038, 17.72], [6.679, 9.758, 22.783], [8.401, 7.359, 19.581], [1.429, 7.093, 21.686], [6.679, 0.725, 21.389], [3.176, 8.503, 21.2], [8.63, 4.777, 19.343], [6.674, 2.425, 17.408], [0.444, 9.5, 14.839], [3.127, 6.874, 15.004], [5.286, 7.652, 15.331], [8.069, 1.358, 14.328], [7.142, 7.736, 17.322], [5.894, 9.592, 13.634], [2.322, 7.847, 11.512], [10.108, 4.974, 17.238], [7.314, 8.747, 15.464], [6.724, 3.719, 19.107], [7.479, 3.088, 15.062], [6.364, 10.332, 18.118], [9.004, 6.096, 12.771], [6.643, 3.16, 11.989], [1.528, 4.645, 18.804], [7.907, 10.666, 15.904], [1.047, 5.3, 13.87]]}, "run_times": ["melt and quench of 2 cells with the learned potential PET-MAD, 64 runs (162 atoms): 2,270 to 4,951 s each on 4 vCPUs (AMD EPYC, Intel Xeon).", "r²SCAN relaxation, 128 runs (162 atoms): 87 to 965 s each on 16 vCPUs (AMD EPYC, Intel Xeon).", "HSE06 single point, 4 runs (162 atoms): 624 to 1,263 s each on 16 vCPUs (AMD EPYC, Intel Xeon)."]}